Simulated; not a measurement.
{"formula": "AuIn5Te8", "space_group": "C2", "property": "surface energy and band edges", "of": {"face": "(0 0 1)", "terminations": ["Te, with AuIn at 0.23 Å beneath it as cut", "InTe2, with Te at 2.04 Å beneath it as cut"]}, "method": {"name": "r²SCAN+rVV10 on a slab, with HSE06 for the band edges that are marked so", "program": "dft", "known_error": "In our tests on ten faces, ionisation energies were on average 0.4 eV off in HSE06 and 0.8 in r²SCAN, and up to 1.1 and 1.7 too low (MgO), and seven faces' affinities 0.3 and 0.4 eV off on average, and up to 0.9 and 1.2; the surface energy is untested."}, "notes": ["The cut breaks 3.6 In–Te (2.79 to 2.86 Å) and 1.8 Au–Te (2.73 Å) bonds per nm², for the two new faces together.", "The slab's two sides differ, so its energy and stress are their means, and any pair of numbers is in the order of the terminations.", "The slab is bare and stoichiometric. A learned potential (PET-OMat) chose its cut and starting positions, from which r²SCAN+rVV10 relaxed it, with its middle held. A reconstruction may have been missed.", "The remaining notes are on the crystal's structure and ground state.", "The ground state's two gaps alone don't show whether spin–orbit coupling has inverted the bands.", "Without spin–orbit coupling, a narrow gap in r²SCAN+rVV10 of a compound of Sb, Te, Hg or Tl can be too wide as well as too narrow.", "With spin–orbit coupling a gap in r²SCAN+rVV10 is usually too narrow, unless the bands are inverted, so it needn't be nearer the real one than the gap without."], "caution": "Some of these results are doubtful; see the notes after them.", "values": {"mean_surface_energy_J_per_m2": 0.42, "ionisation_energy_eV": [5.32, 4.79], "electron_affinity_eV": [4.95, 4.42], "ionisation_energy_hse06_eV": [5.56, 4.97], "electron_affinity_hse06_eV": [4.85, 4.26], "mean_tensile_surface_stress_averaged_over_directions_N_per_m": 0.1, "outer_atoms_move_out_from_slab_middle_A": [{"Te": -0.17}, {"Te": {"least": 0.02, "greatest": 0.16}, "In": -0.57}]}, "structure": {"cell": {"a": 8.832, "b": 12.441, "c": 8.834, "beta": 90.15}, "sites": [["Au", "2a", 0, 0, 0], ["In", "2a", 0, 0.485, 0], ["In", "2b", 0, 0.0086, 0.5], ["In", "2b", 0, 0.4952, 0.5], ["In", "4c", 0.2367, 0.2466, 0.2431], ["Te", "4c", 0.0194, 0.6331, 0.2474], ["Te", "4c", 0.034, 0.1334, 0.7575], ["Te", "4c", 0.2396, 0.8619, 0.0261], ["Te", "4c", 0.2453, 0.8603, 0.4751]], "relaxed_in": "r²SCAN+rVV10", "starting_structure": "a guess, made by putting other elements into another crystal's structure, and relaxing or resizing it with learned potentials", "slab": {"atoms": 42, "thickness_A": 26.5, "surface_cell": {"a": 7.63, "b": 7.63, "gamma": 109.3}}}, "ground_state": {"method": "r²SCAN+rVV10", "program": "dft", "energy_above_hull_meV_per_atom": 0, "magnetic_order": "none"}, "notes_on_the_results": {"notes": ["The values leave out spin–orbit coupling, which takes the crystal's gap from 0.37 to 0.24 eV, and can move both band edges. If it inverts the bands, the real face may have states that cross the gap.", "Another cut of this face gives 0.51 J/m², as the mean of its two sides."]}, "run_times": {"this_property": ["The learned potential PET-OMat, first guess at the structure, which DFT may not use (14 atoms): 8 s on 4 vCPUs (Intel Xeon).", "The learned potential PET-OMat, screening and relaxations of candidate slabs, 4 runs (at most 128 atoms): from 1.7 min (1 face) to 8.8 min (16 faces) on 16 vCPUs, summing to 15 min.", "r²SCAN+rVV10 relaxation in a fixed cell, 9 runs (cell with vacuum): from 45 s (28 atoms, 9 k-points, 6 steps) to 8.3 min (84 atoms, 15 k-points, 10 steps) on 16 vCPUs, summing to 24 min.", "r²SCAN+rVV10 single point, 33 runs: from 7 s (14 atoms, 4×4×4 k-mesh) to 12 min (84 atoms, 32 k-points, cell with vacuum) on 16 vCPUs, summing to 77 min.", "r²SCAN+rVV10 single point with band energies, 3 runs (cell with vacuum): from 2.6 min (42 atoms, 16 k-points, bands at 20 k-points) to 6.5 min (70 atoms, 12 k-points, bands at 14 k-points) on 16 vCPUs, summing to 12 min.", "r²SCAN+rVV10 single point with band energies, 2 runs (14 atoms, 45 k-points, bands at 1 k-point): 20 to 21 s each on 4 vCPUs (AMD EPYC).", "HSE06 single point with band energies (14 atoms, 45 k-points, bands at 3 k-points): 93 s on 32 vCPUs (Intel Xeon).", "HSE06 single point, 4 runs (cell with vacuum): from 2.0 min (42 atoms, 4 k-points) to 11 min (56 atoms, 6 k-points) on 16 vCPUs, summing to 21 min.", "Together these used 40 vCPU-hours.", "These runs were for 8 cuts of its faces together."]}}